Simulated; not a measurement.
{"material": "amorphous SiO₂/largely crystalline HfO₂ with an oxide layer of 75% Ga and 25% Ge", "family": "dipole layers between amorphous silica and largely crystalline hafnia", "design": {"dopant": "Ge", "codopant": "Ga", "share": 75}, "added_cations_1e14_per_cm2": {"Ga": 5.44, "Ge": 1.81}, "method": "Learned potentials made this structure. NEP89 quenched the two films, and PET-MAD relaxed them, and then, with every mass set to 25 u, melted the middle of the stack at 5000 K, held it at 3200 K for 4.5 ps, cooled it to 1400 K in 9 ps and then to 100 K, and relaxed it. r²SCAN at 500 eV (PAW, Γ point, dipole correction) then relaxed it for up to 12 steps, towards 0.12 eV/Å. Atoms tagged 0 stayed where the potentials put them, and those tagged 2 moved as one body. The undoped stacks' and crystalline oxides' values were calculated beforehand in the DFT code, with the same PAW files. A threshold shift is the vacuum step of a blank, which is the same stack with a layer of HfO₂, less this stack's.", "check_against_measurements": "This method missed its check: for six elements, differences between mean shifts were 0.32 V off, where 0.25 was allowed and predicting no change gives 0.44. That supports a large change's direction, and not its size. The other quantities are unchecked. No measured shift was compared for Ga. No measured shift was compared for Ge.", "limits": "There is no silicon channel, gate metal or fixed charge, and the layer was put at the interface by hand. The potentials have no explicit long-range electrostatics. PET-MAD's energies favour large dipoles more than r²SCAN's do, so it probably exaggerates differences between layers. The slab's free faces can set its gap. The melt's height is fixed by an assumed volume for each oxide, which the added thickness mostly repeats.", "note": "This is one small glass. Its step scatters from glass to glass by 0.6 to 1.2 V, depending on the layer, so only the mean of many is a prediction. A state's shares are as the DFT code divides it among the atoms, and another division would give other shares.", "zero_of_the_shifts": "The blank only adds HfO₂ to HfO₂, which should shift nothing, yet its vacuum step lies 0.26 ± 0.05 V from that of the stack with no layer, for an unknown cause. So the zero of these shifts is unsure by about that much, and those from the blank were mostly more negative than the measured ones.", "threshold_shift_of_all_cells_V": {"mean": 0.175, "standard_error": 0.072, "cells": 128, "mean_from_the_stack_with_no_layer": 0.44}, "r2SCAN": {"vacuum_step_hafnia_less_silica_eV": -2.441, "slab_gap_eV": 3.796, "highest_filled_state_shares": {"O": 0.96, "Si": 0.03, "Hf": 0.0, "Ge": 0.0, "Ga": 0.01}, "lowest_empty_state_shares": {"O": 0.43, "Si": 0.0, "Hf": 0.52, "Ge": 0.01, "Ga": 0.03}, "threshold_shift_V": 0.94, "largest_force_left_eV_per_angstrom": 0.098, "dopants": {"Ga": {"effective_coordination_number": 4.28, "oxygen_bond_angstrom": 1.883, "share_of_its_oxygens_on_Si": 0.36, "share_of_its_oxygens_on_Hf": 0.68}, "Ge": {"effective_coordination_number": 3.95, "oxygen_bond_angstrom": 1.75, "share_of_its_oxygens_on_Si": 0.12, "share_of_its_oxygens_on_Hf": 0.5}}, "Si_O_Si_bridges": 42, "oxygens_on_one_Si": 12, "O_O_bonds": 0}, "structure_from_the_learned_potentials": {"cell_angstrom": [10.5, 10.5, 29.0], "elements": "O Si O O O O Si O O O Si O O O Si O O Si O Si O Si O O O Si O Si Si O Si Si O O O O Si O O O O O Si O O O O O Si Si Si Si O O O O O O O O Si O O Si Si Si O O Si O Si O O Hf O Hf Hf Hf Hf O Hf O Hf Hf O O Hf O Hf O Hf O Hf O O Hf O O O Hf O Hf O O O O O O O O O O Hf O O O O O O O O O O O Hf Hf Hf O Hf O O Hf O O O O Hf O Hf O Hf O O O Ge Ga O O O O Ga Ga O Ge O O O O O O Ga Ga O Ga O", "tags": "010100001001101001000101011101000010001111011110110101011011111010010011112211221221121212112222111112212221122121222111122212211112121112222121111111111111111111111", "positions_angstrom": [[2.121, 7.28, 5.35], [6.155, 8.414, 10.07], [10.264, 1.556, 8.085], [4.278, 1.657, 16.126], [2.691, 8.242, 7.839], [8.355, 8.876, 6.904], [4.831, 10.38, 6.234], [0.05, 10.174, 6.124], [1.584, 1.766, 12.528], [6.27, 8.581, 8.472], [0.687, 0.964, 6.861], [2.635, 9.271, 11.733], [1.337, 2.601, 10.083], [10.127, 7.461, 5.721], [0.961, 9.266, 11.746], [0.096, 8.623, 8.137], [5.405, 4.219, 6.5], [4.99, 5.585, 10.286], [1.073, 3.748, 7.69], [0.381, 2.865, 8.844], [3.674, 9.359, 5.655], [9.58, 4.763, 10.631], [3.021, 3.514, 5.827], [7.68, 8.46, 10.636], [0.8, 4.905, 5.366], [4.071, 3.051, 15.244], [4.387, 2.723, 13.689], [0.957, 1.498, 14.023], [0.868, 6.426, 5.934], [4.622, 0.493, 12.61], [1.425, 3.586, 6.114], [3.498, 0.993, 8.456], [4.831, 1.484, 5.76], [4.603, 10.494, 7.826], [5.174, 9.575, 10.61], [6.742, 6.724, 6.743], [9.913, 8.779, 6.675], [4.023, 2.496, 8.058], [3.154, 0.924, 10.074], [0.636, 4.999, 11.094], [6.498, 1.252, 14.478], [9.01, 6.223, 10.178], [6.857, 8.356, 6.986], [3.413, 5.22, 10.511], [2.307, 6.222, 12.588], [9.623, 3.733, 9.391], [5.969, 4.648, 11.14], [1.055, 6.288, 7.552], [2.006, 5.886, 11.024], [7.005, 4.027, 12.234], [1.317, 7.613, 8.442], [8.915, 7.542, 11.126], [0.813, 2.128, 5.711], [0.548, 9.207, 13.297], [2.126, 0.716, 7.604], [1.711, 7.104, 9.943], [6.587, 2.423, 12.209], [6.137, 9.443, 5.99], [6.862, 4.666, 13.691], [10.333, 8.306, 11.078], [4.255, 9.549, 11.951], [8.56, 4.135, 11.727], [2.87, 4.081, 15.298], [5.452, 5.758, 7.113], [5.528, 1.686, 13.176], [3.242, 7.932, 6.322], [4.287, 6.706, 6.506], [4.757, 8.426, 12.957], [4.372, 2.923, 6.515], [5.309, 5.519, 8.72], [1.774, 1.324, 10.938], [5.394, 7.102, 10.625], [0.821, 2.834, 19.693], [8.296, 4.277, 18.014], [2.644, 3.45, 21.629], [4.395, 4.865, 22.115], [3.677, 7.338, 17.241], [9.826, 1.6, 19.806], [4.394, 10.112, 22.128], [6.149, 5.977, 21.835], [10.385, 7.2, 16.467], [9.643, 3.447, 21.633], [0.894, 4.862, 22.115], [1.303, 4.594, 18.374], [10.241, 3.606, 17.5], [2.644, 0.725, 21.832], [9.96, 7.105, 19.763], [4.393, 8.738, 23.6], [1.168, 9.649, 18.387], [7.89, 3.489, 23.588], [6.346, 1.964, 16.517], [9.56, 8.686, 18.356], [9.645, 2.196, 23.217], [2.644, 8.698, 21.645], [4.391, 3.493, 23.586], [0.895, 10.11, 22.128], [4.905, 6.458, 18.512], [9.785, 5.998, 17.992], [0.867, 0.171, 20.124], [2.373, 5.881, 14.525], [10.195, 0.859, 17.938], [7.896, 4.862, 22.118], [0.894, 6.296, 23.646], [8.319, 2.907, 19.539], [4.395, 1.054, 23.645], [6.141, 3.452, 21.631], [6.142, 8.7, 21.645], [0.695, 5.423, 20.051], [6.828, 8.392, 18.26], [0.895, 1.052, 23.647], [0.897, 3.491, 23.586], [2.539, 0.832, 18.075], [2.645, 7.443, 23.224], [8.931, 7.958, 15.444], [7.9, 6.296, 23.648], [9.644, 0.719, 21.837], [6.146, 0.725, 21.834], [6.351, 3.138, 18.213], [1.114, 7.961, 19.485], [5.802, 0.61, 18.001], [3.021, 3.691, 18.699], [9.646, 5.975, 21.83], [9.642, 8.696, 21.643], [4.394, 6.298, 23.644], [6.36, 1.757, 19.659], [7.893, 10.11, 22.13], [6.145, 2.2, 23.215], [4.5, 1.397, 20.205], [2.684, 2.025, 19.671], [7.739, 5.829, 19.534], [1.988, 6.232, 17.273], [2.645, 2.201, 23.214], [8.128, 3.054, 16.31], [2.643, 5.977, 21.83], [2.766, 7.867, 14.953], [7.125, 5.672, 16.957], [9.844, 2.004, 16.293], [7.895, 1.051, 23.65], [9.646, 7.443, 23.224], [0.895, 8.738, 23.6], [6.146, 7.446, 23.226], [4.436, 6.288, 15.48], [7.89, 8.737, 23.602], [7.927, 0.28, 19.752], [8.013, 7.829, 13.972], [8.043, 9.731, 18.06], [8.664, 6.955, 12.633], [7.67, 9.433, 13.411], [0.7, 2.747, 15.014], [4.707, 9.035, 16.243], [4.081, 10.5, 17.308], [4.837, 8.065, 14.675], [1.985, 0.522, 14.804], [6.626, 6.695, 18.393], [0.884, 8.96, 16.444], [0.505, 6.078, 15.012], [3.153, 8.992, 18.21], [6.536, 7.188, 14.641], [5.463, 3.736, 15.801], [8.035, 0.399, 16.461], [6.167, 5.4, 15.236], [8.099, 0.217, 14.53], [0.71, 0.113, 10.851], [1.622, 9.266, 14.744], [9.812, 0.942, 14.376]]}, "structure_after_r2SCAN": {"cell_angstrom": [10.5, 10.5, 29.0], "elements": "O Si O O O O Si O O O Si O O O Si O O Si O Si O Si O O O Si O Si Si O Si Si O O O O Si O O O O O Si O O O O O Si Si Si Si O O O O O O O O Si O O Si Si Si O O Si O Si O O Hf O Hf Hf Hf Hf O Hf O Hf Hf O O Hf O Hf O Hf O Hf O O Hf O O O Hf O Hf O O O O O O O O O O Hf O O O O O O O O O O O Hf Hf Hf O Hf O O Hf O O O O Hf O Hf O Hf O O O Ge Ga O O O O Ga Ga O Ge O O O O O O Ga Ga O Ga O", "tags": "010100001001101001000101011101000010001111011110110101011011111010010011112211221221121212112222111112212221122121222111122212211112121112222121111111111111111111111", "positions_angstrom": [[2.121, 7.28, 5.35], [6.208, 8.496, 10.069], [10.264, 1.556, 8.085], [4.531, 2.015, 16.148], [2.691, 8.242, 7.839], [8.355, 8.876, 6.904], [4.831, 10.38, 6.234], [0.05, 10.174, 6.124], [1.762, 1.997, 12.465], [6.27, 8.581, 8.472], [0.687, 0.964, 6.861], [2.761, 9.422, 11.766], [1.425, 2.665, 10.014], [10.127, 7.461, 5.721], [1.076, 9.413, 11.777], [0.096, 8.623, 8.137], [5.405, 4.219, 6.5], [5.037, 5.687, 10.282], [1.073, 3.748, 7.69], [0.381, 2.865, 8.844], [3.674, 9.359, 5.655], [9.701, 4.843, 10.665], [3.021, 3.514, 5.827], [7.743, 8.49, 10.627], [0.8, 4.905, 5.366], [4.272, 3.385, 15.248], [4.532, 2.947, 13.713], [1.134, 1.836, 13.953], [0.868, 6.426, 5.934], [4.749, 0.682, 12.627], [1.425, 3.586, 6.114], [3.498, 0.993, 8.456], [4.831, 1.484, 5.76], [4.603, 10.494, 7.826], [5.308, 9.735, 10.594], [6.742, 6.724, 6.743], [9.913, 8.779, 6.675], [4.023, 2.496, 8.058], [3.228, 0.964, 10.082], [0.749, 5.028, 11.163], [6.671, 1.504, 14.486], [9.182, 6.324, 10.211], [6.857, 8.356, 6.986], [3.487, 5.281, 10.588], [2.381, 6.42, 12.591], [9.678, 3.772, 9.455], [6.097, 4.833, 11.127], [1.055, 6.288, 7.552], [2.08, 5.966, 11.053], [7.11, 4.227, 12.235], [1.317, 7.613, 8.442], [9.039, 7.66, 11.126], [0.813, 2.128, 5.711], [0.692, 9.398, 13.339], [2.126, 0.716, 7.604], [1.728, 7.133, 9.948], [6.687, 2.626, 12.211], [6.137, 9.443, 5.99], [6.959, 4.924, 13.663], [10.439, 8.462, 11.107], [4.386, 9.74, 11.927], [8.676, 4.286, 11.786], [3.075, 4.422, 15.308], [5.452, 5.758, 7.113], [5.65, 1.887, 13.191], [3.242, 7.932, 6.322], [4.287, 6.706, 6.506], [4.954, 8.618, 12.906], [4.372, 2.923, 6.515], [5.309, 5.519, 8.72], [1.879, 1.445, 10.918], [5.356, 7.231, 10.595], [1.161, 3.333, 19.655], [8.568, 4.696, 17.97], [3.028, 4.109, 21.562], [4.778, 5.523, 22.048], [3.948, 7.716, 17.194], [10.176, 2.076, 19.67], [4.778, 10.77, 22.061], [6.532, 6.635, 21.768], [10.625, 7.637, 16.442], [10.027, 4.105, 21.566], [1.278, 5.52, 22.048], [1.566, 5.029, 18.31], [10.493, 4.01, 17.446], [3.028, 1.383, 21.765], [10.306, 7.596, 19.718], [4.777, 9.396, 23.533], [1.494, 10.118, 18.325], [8.274, 4.148, 23.521], [6.613, 2.369, 16.47], [9.854, 9.129, 18.322], [10.029, 2.854, 23.15], [3.027, 9.357, 21.578], [4.774, 4.151, 23.519], [1.279, 10.768, 22.061], [5.19, 6.906, 18.503], [10.074, 6.431, 17.98], [1.218, 0.698, 20.05], [2.56, 6.223, 14.527], [10.549, 1.3, 17.834], [8.28, 5.521, 22.051], [1.278, 6.955, 23.579], [8.634, 3.357, 19.522], [4.778, 1.712, 23.578], [6.525, 4.11, 21.564], [6.526, 9.358, 21.578], [1.078, 5.942, 19.985], [7.122, 8.811, 18.223], [1.279, 1.711, 23.58], [1.281, 4.149, 23.519], [2.896, 1.265, 18.076], [3.028, 8.102, 23.157], [9.147, 8.37, 15.428], [8.284, 6.954, 23.582], [10.028, 1.378, 21.77], [6.53, 1.383, 21.768], [6.666, 3.566, 18.157], [1.441, 8.478, 19.483], [6.124, 1.01, 17.976], [3.314, 4.155, 18.55], [10.029, 6.633, 21.764], [10.026, 9.354, 21.577], [4.778, 6.956, 23.577], [6.702, 2.205, 19.596], [8.277, 10.768, 22.063], [6.528, 2.859, 23.149], [4.848, 1.935, 20.166], [3.027, 2.529, 19.594], [8.019, 6.25, 19.504], [2.236, 6.675, 17.233], [3.029, 2.859, 23.147], [8.374, 3.476, 16.239], [3.027, 6.635, 21.763], [2.994, 8.223, 14.92], [7.372, 6.07, 16.928], [10.081, 2.431, 16.196], [8.278, 1.709, 23.583], [10.03, 8.101, 23.157], [1.278, 9.396, 23.533], [6.53, 8.104, 23.159], [4.655, 6.632, 15.474], [8.273, 9.395, 23.535], [8.291, 0.738, 19.7], [8.244, 8.152, 13.954], [8.325, 10.155, 18.022], [8.825, 7.159, 12.672], [7.897, 9.747, 13.374], [0.887, 3.147, 14.867], [5.002, 9.399, 16.177], [4.4, 10.875, 17.249], [5.07, 8.392, 14.635], [2.153, 0.889, 14.782], [6.912, 7.115, 18.356], [1.135, 9.377, 16.42], [0.711, 6.446, 15.04], [3.436, 9.414, 18.101], [6.772, 7.514, 14.628], [5.667, 4.088, 15.778], [8.331, 0.814, 16.431], [6.375, 5.742, 15.198], [8.324, 0.529, 14.504], [0.793, 0.257, 10.906], [1.848, 9.621, 14.704], [10.012, 1.295, 14.312]]}, "run_times": ["melt and quench of 2 cells with the learned potential PET-MAD, 64 runs (165 atoms): 2,608 to 5,691 s each on 4 vCPUs (AMD EPYC, Intel Xeon).", "r²SCAN relaxation, 128 runs (165 atoms): 103 to 816 s each on 16 vCPUs (AMD EPYC, Intel Xeon).", "HSE06 single point, 4 runs (165 atoms): 396 to 759 s each on 16 vCPUs (AMD EPYC)."]}